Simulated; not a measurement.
{"formula": "Rb2AgInBr6", "space_group": "P2_1/c", "property": "Bader charges", "method": {"name": "r²SCAN+rVV10, with Bader's analysis of the density", "program": "our DFT code", "known_error": "In our tests on over 100 crystals, our DFT code's and VASP's mean charges of an element differed by 0.01 e in the median, and by about 0.3 e at most, in perchlorates, where our DFT code's match a calculation with all the electrons."}, "notes": ["A Bader charge is not an oxidation state: in a salt it's usually smaller, and in an alloy it also counts how the atoms share the space.", "Our own script averages the atoms' charges, and gives any maximum of the density on a bond between two like atoms of a non-metal or metalloid to those atoms.", "The remaining notes are on the crystal's structure and ground state.", "r²SCAN+rVV10 puts Cu's and Ag's filled d levels too high, so such a compound's gap is typically 1 to 2 eV too narrow, and can close."], "caution": "The crystal's structure or ground state is in some doubt; see the notes after the results.", "values": {"mean_charges_e": {"Rb": 0.86, "Ag": 0.56, "In": 1.5, "Br": -0.63}, "mean_basin_volumes_Å3": {"Rb": 28.7, "Ag": 19.4, "In": 15.4, "Br": 37.1}}, "structure": {"cell": {"a": 7.506, "b": 7.692, "c": 13.2, "beta": 124.23}, "sites": [["Rb", "4e", 0.2305, 0.0598, 0.7498], ["Ag", "2a", 0, 0, 0], ["In", "2d", 0.5, 0, 0.5], ["Br", "4e", 0.1756, 0.1972, 0.468], ["Br", "4e", 0.2768, 0.7079, 0.4734], ["Br", "4e", 0.3174, -0.004, 0.2569]], "relaxed_in": "r²SCAN+rVV10", "starting_structure": "a calculated one from the Alexandria database"}, "ground_state": {"method": "r²SCAN+rVV10", "program": "our DFT code", "energy_above_hull_meV_per_atom": 0, "magnetic_order": "none"}, "notes_on_the_results": {"notes": ["The remaining notes are on the crystal's structure and ground state.", "Learned potentials relaxed some other structures of this formula and put them higher, and DFT didn't calculate them, so one may still be lower."]}, "run_times": {"this_property": ["Our DFT code, r²SCAN+rVV10 single point with Bader charges (20 atoms, 75 k-points): 22 s on 16 vCPUs (Intel Xeon)."]}}